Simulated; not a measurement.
{"film": "amorphous In–Ga oxide (In:Ga = 1:1)", "defect": "one added H", "method": "Plane-wave PAW DFT in VASP 6.6.1, with the potentials In_d, Ga_d_GW, Zn, O and H, at 450 eV, in a periodic amorphous cell of about 72 metal atoms, made self-consistent at the one k-point (¼, ¼, ¼). Each run begins with a rough one in PBEsol, which in a charged cell gives a BRMIX warning, as it starts from neutral atoms. Every run is a single point at a structure that r²SCAN relaxed in our DFT code, in a cell that a learned potential had quenched. A defect's structure is a minimum from a search about one site. It needn't be the lowest there, nor its charge the stable one. The cell has one defect for about 100 O, and a uniform background cancels any charge. Its O are matched to the perfect film's by the least movement, which also names any vacant site, and a distance from the defect is from the nearest of that site and its H. r²SCAN and LAK are meta-GGAs, and HSE06 is a screened hybrid. A shift is a core electron's binding energy, as XPS sees it, less its element's mean in the perfect cell. An initial-state shift has no hole, and is that of the depth of r²SCAN's 1s level, for the metals too. A shift with the hole comes from the cost in total energy of taking an electron from one atom's O 1s, In 3d, Ga 2p or Zn 2p shell and out of the cell, while the valence electrons relax, without spin, and the atoms and the other core electrons are held. That cost less the 1s level's depth is set against its mean over eight O, or two atoms of that metal, drawn at random from the perfect cell, and the difference is added to the initial-state shift. A defect's cell is aligned with the perfect one on the levels of the half of the atoms that lie furthest from the defect. The atoms described are any hydroxyl's O, the nearest metal to any H on metal and, where electrons are trapped, the nearby metal or pair of metals whose spheres gain most s electrons in r²SCAN. Beside an H, those must also match the metals that hold the electrons in our DFT code. If that leaves no O or no metal, the most changed one is added, which is that within 4 Å whose 1s level the defect moves most, up or down. In, Ga and Zn count as bonded to O within 2.65, 2.35 and 2.5 Å, and to H within 2.45, 2.2 and 2.25, and H to O within 1.3.", "film's_making": "The film is modelled by 8 cubic, periodic and stoichiometric cells of 180 atoms, with no surface and no hydrogen of their own. A learned potential cooled each from a melt, at 10 K/ps from 1,900 to 700 K, at no pressure. r²SCAN relaxed the cells to zero pressure, though a cube keeps a shear stress of about 1 GPa, and aged them: it put a vacancy (neutral, and +2) or a proton at each O, or a hydride beside each metal atom, relaxed, undid that and relaxed again, and kept any form that was over 0.04 eV lower with no O–O or metal–metal bond. A wider search can still find lower ones. A sputtered or ALD film isn't made so, and its structure may differ.", "known_errors": "An initial-state shift can have the wrong sign beside a defect: in our first 450 or so defects, r²SCAN's hole added 0.4 to 1.0 eV at a hydroxyl, and took 0.3 to 1.0 eV from a metal with trapped electrons, 0.2 ± 0.1 from a hydride's metal and 0.1 ± 0.2 from an O beside a vacancy. Beside a charged defect that was alone, with no free carriers, the shifts would be roughly 0.2 eV higher for each positive charge and lower for each negative one, which can be 100% of them, and that isn't added. The few drawn atoms leave the zero of the shifts with a hole unsure by about 0.04 eV, or 8% of a shift of 0.5 eV. In five defects' cells, a cutoff of 600 eV or four k-points moved r²SCAN's shifts by at most 0.01 eV, or 2% of their mean size. Between gases, such shifts were within about 5% of those of PySCF with all electrons, though each metal had only two or three gases. No larger cell was tried, and no second code has repeated a film.", "lab_check": "Against hydroxyls' measured O 1s shifts in eight crystalline hydroxides and oxyhydroxides, r²SCAN's were 14% (0.16 eV) off on average, mostly too small, which passes our bar of 25%. LAK's and HSE06's were 12% off. In amorphous InGaZnO₄, ZnGa₂O₄ and ZnAl₂O₄, seven separations of O 1s from a metal's line, less the same in that metal's own oxide, were 92% (0.23 eV) off in r²SCAN, which misses that bar, though the sources themselves scatter by 0.1 to 0.3 eV. The shifts of metal–metal bonds in GaSe and InSe had the right sign and were 33% too small, but are too few for a test. No shift at a vacancy or a hydride was checked.", "series": "XPS shifts: added H atoms in amorphous In–Ga oxide (In:Ga = 1:1)", "cell": {"name": "cell 2, site 102", "atoms_with_no_defect": "In36 Ga36 O108", "side_Å": 13.21, "film's_density_g/cm³": 6.02}, "charge": "+1", "hydrogen_is": "a hydroxyl", "atoms_within_4_Å_of_the_defect_or_described_below,_by_their_numbers_in_this_cell,_xyz_in_Å": "H 180: 0.00 0.00 0.00; O 102: -0.65 0.24 0.75; O 172: 0.77 -0.30 -1.25; Ga 38: -2.34 0.36 -0.19; Ga 53: 0.38 1.55 -1.95; In 28: -0.76 -2.31 0.71; O 123: 1.19 -1.89 1.29; In 25: -0.14 2.28 1.30; O 97: -1.54 1.23 -1.80; O 111: -2.37 -1.45 -0.41; O 92: 0.69 2.76 -0.56; O 152: 1.87 1.53 1.85; Ga 63: 0.46 -1.87 -2.39; In 22: 1.67 -0.34 2.65; In 19: 2.84 -0.55 -1.36; O 114: -0.25 -3.12 -1.26; O 139: 2.23 1.46 -2.46; O 122: -1.09 1.66 3.06; O 155: -0.97 -1.27 -3.32; O 128: -2.04 3.08 0.22; O 158: -1.68 -1.94 2.69; O 82: -3.48 0.41 1.47", "about_this_form": ["The perfect film here is a lower form of the cell, to which the search for this defect led, though the drawn atoms are the first form's."], "atoms": [{"line": "O 1s of atom 102", "is": "a hydroxyl's O", "neighbours_(and_how_many_O_each_metal_has)": "Ga at 1.94 Å (5 O), In at 2.18 Å (6 O), In at 2.54 Å (6 O); H at 1.022 Å", "from_the_defect_Å": 1.02, "in_the_perfect_film": "Ga at 1.88 Å (5 O), In at 2.14 Å (6 O), In at 2.35 Å (6 O), In at 2.50 Å (6 O)", "moved_from_there_Å": 0.39, "initial-state_shift_in_r²SCAN_eV": 0.71, "of_which_the_change_from_the_perfect_film_eV": 1.15, "shift_with_the_hole_eV": {"r²SCAN": 1.17, "LAK": 1.27, "HSE06": 1.16}}, {"line": "Ga 2p of atom 38", "is": "the most changed metal within 4 Å", "neighbours": "O at 1.82, 1.88, 1.94, 2.00 and 2.01 Å; nearest metal Ga at 2.99 Å", "from_the_defect_Å": 2.38, "in_the_perfect_film": "O at 1.82, 1.88, 1.90, 2.00 and 2.08 Å; nearest metal Ga at 2.99 Å", "moved_from_there_Å": 0.05, "initial-state_shift_in_r²SCAN_eV": 0.13, "of_which_the_change_from_the_perfect_film_eV": 0.33, "shift_with_the_hole_eV": {"r²SCAN": 0.1, "LAK": 0.12, "HSE06": 0.1}}], "other_atoms_within_4_Å": {"columns": "the atom (and its neighbours), its distance from the defect in Å, its initial-state shift in r²SCAN, and the change in that from the perfect film, in eV", "rows": ["O 172 (InGa2) 1.50 0.32 0.34", "Ga 53 (5 O) 2.52 0.13 0.17", "In 28 (6 O) 2.53 -0.09 0.20", "O 123 (In2Ga) 2.58 -0.08 0.09", "In 25 (6 O) 2.63 -0.25 0.18", "O 97 (InGa3) 2.67 0.28 0.08", "O 111 (In2Ga) 2.81 0.00 0.22", "O 92 (InGa2) 2.90 -0.39 0.03", "O 152 (In2Ga) 3.05 0.63 0.08", "Ga 63 (4 O) 3.07 0.03 0.15", "In 22 (4 O) 3.15 0.30 0.08", "In 19 (5 O) 3.19 0.45 0.05", "O 114 (In3Ga) 3.37 0.04 0.07", "O 139 (In2Ga2) 3.63 -0.17 0.04", "O 122 (In3) 3.65 -0.22 0.27", "O 155 (In2Ga2) 3.68 0.01 0.04", "O 128 (In3Ga) 3.70 -0.19 0.00", "O 158 (In3Ga) 3.72 0.73 0.24", "O 82 (In3Ga) 3.80 0.36 0.31"]}, "initial-state_shifts_in_r²SCAN_of_the_cell's_107_O_other_than_a_hydroxyl's": {"mean_change_from_the_perfect_film_of_the_13_within_4_Å_eV": 0.14, "greatest_eV": {"here": 0.91, "at_the_same_sites_in_the_perfect_film": 0.89}, "number_over_+0.8_eV": {"here": 3, "at_the_same_sites_in_the_perfect_film": 3}}, "rough_addition_to_the_shifts_beside_the_defect_if_it_were_alone,_with_no_background_or_free_carriers,_as_a_point_charge_in_the_film's_calculated_static_permittivity_eV": 0.2, "mean_seconds_for_one_hole_on_16_vCPUs,_with_the_last_two_starting_from_r²SCAN's_orbitals": {"the start in PBEsol": 288, "r²SCAN": 444, "LAK": 628, "HSE06": 2870}, "run_times": ["r²SCAN ground state, with core levels and field gradients, in VASP, 2 runs (180 to 181 atoms): 596 to 626 s each on 16 vCPUs (Intel Xeon).", "single points with a core hole in r²SCAN, then LAK, then HSE06, in VASP, 2 runs (181 atoms): 4,201 to 4,264 s each on 16 vCPUs (AMD EPYC).", "LAK ground state, with core levels and field gradients, in VASP (181 atoms): 1,113 s on 16 vCPUs (AMD EPYC).", "HSE06 ground state, with core levels and field gradients, in VASP (181 atoms): 3,495 s on 16 vCPUs (AMD EPYC)."]}